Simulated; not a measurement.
{"series": "Films of Mg2Rh (space group I4/mmm) with diffuse faces", "what_changes": "the face and the current's direction", "about": "These values are gathered from the members' own records, and the series may have further members that aren't given here. A pair of members is compared in the methods that have both. The methods disagree on it if two put it in opposite orders, each by more than any stated margin, and it's otherwise too close to tell if one is within that margin. Signs are counted likewise. A percentage is null where the mean size is within the margin. Agreement between methods doesn't show that they're right.", "quantities": [{"quantity": "the resistivity at 10 nm and 295 K, in µΩ cm", "methods_and_checks": ["Plane-wave PAW DFT, on perfect crystals, each at its functional's own 0 K lattice. Each film or square line is a flawless single crystal at 295 K, with the bulk's bands, and with walls that are assumed to scatter every electron diffusely. Grain boundaries, liners, surface states and confinement are left out, so the narrowest widths only show that model's limit. It's solved in the relaxation-time approximation, in which each state takes the transport time of the nearest patch of the Fermi surface in the bulk's full Boltzmann solution for scattering by phonons. A mean is over 192 evenly spread orientations, as for long grains in series. This model passed its lab check on elemental metals' films. With diffuse faces the main method differed from 16 measured rises in resistivity of thin single-crystal films, of 6 elemental metals and nearly all from one laboratory, by 39% on average (12 too low), where our limit for passing is 50%, and gave about half of the one magnet's. It differed from 12 less certain values by a factor of 1.5 on average. An earlier study of this model missed a stricter limit on more films. Lines are unchecked. No compound has a firm check. The indices count a conventional cell whose a, b and c are 3.18, 3.18 and 9.99 Å."], "members": [{"member": "(001), with the current along [100]", "r²SCAN": 13.7, "PBEsol": 13.6, "RPBE": 14.5, "r²SCAN with spin–orbit coupling": 13.9}, {"member": "(001), with the current at right angles to [100]", "r²SCAN": 13.7, "PBEsol": 13.6, "RPBE": 14.5, "r²SCAN with spin–orbit coupling": 13.9}, {"member": "(100), with the current along [010]", "r²SCAN": 17.4, "PBEsol": 17.0, "RPBE": 17.9, "r²SCAN with spin–orbit coupling": 17.9}, {"member": "(100), with the current at right angles to [010]", "r²SCAN": 10.3, "PBEsol": 10.8, "RPBE": 11.4, "r²SCAN with spin–orbit coupling": 10.4}, {"member": "(110), with the current along [1-10]", "r²SCAN": 10.8, "PBEsol": 10.9, "RPBE": 11.6, "r²SCAN with spin–orbit coupling": 10.8}, {"member": "(110), with the current at right angles to [1-10]", "r²SCAN": 8.16, "PBEsol": 8.49, "RPBE": 8.95, "r²SCAN with spin–orbit coupling": 8.27}, {"member": "(101), with the current along [010]", "r²SCAN": 16.4, "PBEsol": 16.1, "RPBE": 16.9, "r²SCAN with spin–orbit coupling": 16.9}, {"member": "(101), with the current at right angles to [010]", "r²SCAN": 8.97, "PBEsol": 9.31, "RPBE": 9.83, "r²SCAN with spin–orbit coupling": 9.1}, {"member": "(111), with the current along [1-10]", "r²SCAN": 11.5, "PBEsol": 11.7, "RPBE": 12.4, "r²SCAN with spin–orbit coupling": 11.6}, {"member": "(111), with the current at right angles to [1-10]", "r²SCAN": 9.3, "PBEsol": 9.65, "RPBE": 10.2, "r²SCAN with spin–orbit coupling": 9.43}], "agreement": {"margin": 0.1, "all methods": {"on_each_member's_sign": {"agree": 10, "disagree": 0}, "on_each_pair's_order": {"agree": 43, "disagree": 0, "too_close_to_tell": 2}}, "PBEsol against r²SCAN": {"on_each_member's_sign": {"agree": 10, "disagree": 0}, "on_each_pair's_order": {"agree": 43, "disagree": 0, "too_close_to_tell": 2}, "mean_difference": 0.092, "mean_absolute_difference_as_percent_of_the_mean_size": 2.3, "mean_absolute_difference_in_changes_between_members_as_percent_of_their_mean_size": 9.7}, "RPBE against r²SCAN": {"on_each_member's_sign": {"agree": 10, "disagree": 0}, "on_each_pair's_order": {"agree": 44, "disagree": 0, "too_close_to_tell": 1}, "mean_difference": 0.795, "mean_absolute_difference_as_percent_of_the_mean_size": 6.6, "mean_absolute_difference_in_changes_between_members_as_percent_of_their_mean_size": 5.3}, "r²SCAN with spin–orbit coupling against r²SCAN": {"on_each_member's_sign": {"agree": 10, "disagree": 0}, "on_each_pair's_order": {"agree": 44, "disagree": 0, "too_close_to_tell": 1}, "mean_difference": 0.197, "mean_absolute_difference_as_percent_of_the_mean_size": 1.6, "mean_absolute_difference_in_changes_between_members_as_percent_of_their_mean_size": 4.8}}}]}